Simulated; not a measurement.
{"subject": "Segregation of H as an interstitial to the (112)[1-10] symmetric tilt boundary of WSi2 (C11b)", "series": ["Guests as interstitials at the (112)[1-10] symmetric tilt boundary of WSi2 (C11b), in which the guest changes", "H as an interstitial at the grain boundaries of WSi2 (C11b), in which the boundary changes"], "method": "Plane-wave PAW r²SCAN, at a cutoff of 510 eV, with no spin–orbit coupling, zero-point energy or entropy. The periodic cell has 168 sites and one guest for every 0.82 nm² of the boundary, 9.1 Å from its images. Its size is fixed, and its second boundary, whose atoms are held, is 14.1 Å away. The learned potential PET-MAD proposed forms at the boundary from 57 starts. r²SCAN relaxed 7 of those forms, mostly the likeliest to be lowest. The perfect crystal, in a cell of 81 sites, was searched likewise. Throughout, the perfect crystal included, the guest is an added atom. It may prefer another sort of site, which isn't compared here. A guest beside a vacancy wasn't tried, and a large one may lie lower there. Relaxations ran to 0.015 eV/Å, looser than the program's default, on 5 k-points with a Gaussian smearing of 0.25 eV. Each energy is a single point on 24 k-points, at a smearing of 0.15 eV, with a search for lower electronic states, extrapolated to no smearing. In those the program solves a few k-points and interpolates to the rest, which isn't its default, and the search's trials take a coarser mesh. The other cells' meshes are about as dense. The other methods are such single points on r²SCAN's lowest structures, scaled to their own volume of WSi2: PBEsol (480 eV, lengths × 0.9988) and RPBE (480 eV, lengths × 1.011). Neighbours are an element's atoms up to 1.25 times as far as its nearest. A Bader charge is left out where the program warned that the basins are ill-defined. A segregation energy is a form's energy less that of the guest's lowest form in the perfect crystal, so a negative one means that the boundary binds it. The perfect crystal's lowest form was also relaxed in r²SCAN in a cell of 432 sites. That changes its lowest energy by -0.05 eV in r²SCAN, -0.03 eV in PBEsol and -0.03 eV in RPBE, and the segregation energies count from there. Whether the guest would dissolve or precipitate isn't tested.", "known_errors": "In our tests on 6 cases in conducting compounds, twice the area moved the lowest segregation energy by 0.03 eV on average (3% of the mean size, and at most 0.05 eV), and the change in the work of separation by 0.02 eV on average (2% of the mean size, and at most 0.03 eV). Harder searches on other potentials found a form over 0.05 eV lower, in the bulk or at the boundary, in 1 of 20 random cases, and on the faces in 1 of 20. The wider cells were of NiAl, RuAl and TiN, the searches were in those, ZrN and TaN, and neither had a silicide or an antisite. An added guest in a conducting compound has many forms. In MoSi2 and WSi2 a defect's energy can converge slowly with the cell's size. So a weak binding's sign may differ at a lower coverage. ", "lab_check": "Too few measurements could be compared to pass or fail our segregation energies in conducting compounds. Against the only one, a loosely measured free energy in NiAl, r²SCAN bound the guest too strongly, by 438% of the measured size.", "clean_boundary": {"method": "r²SCAN", "crystal": "C11b", "disorientation_deg": 60.27, "energy_J_m2": 1.663, "excess_volume_A": 0.39, "work_of_separation_J_m2": 3.43, "roomiest_hole_radius_A": 2.3, "roomiest_hole_radius_in_the_bulk_A": 1.74, "repeat_in_coincidence_cells": 1, "found_by": "A search of 8,055 trials on interatomic potentials, ranked by the learned PET-MAD, varied the grains' slide, the boundary's number of atoms and its repeat, at the crystal's composition. r²SCAN relaxed the lowest candidates, and this is the lowest of those that ended soundly, or the simplest that ties with it. Another form lies within 3% of its energy."}, "in_the_perfect_crystal": [{"form": "interstitial", "r²SCAN": {"nearest_site_of_the_clean_cell_A": 1.65, "guest_to_neighbours_A": {"Si": [1.8, 1.8], "W": [1.85, 1.85]}, "guest_Voronoi_volume_A3": 7.7, "largest_move_of_the_host_A": 0.15, "guest_Bader_charge_e": -0.64}}], "at_the_boundary": [{"form": "interstitial, 0.4 Å from the plane", "such_places_per_nm2": 19.51, "r²SCAN": {"nearest_site_of_the_clean_cell_A": 1.93, "guest_to_neighbours_A": {"W": [1.87, 2.03], "Si": [2.34, 2.39, 2.58, 2.69, 2.69, 2.86]}, "guest_Voronoi_volume_A3": 11.4, "largest_move_of_the_host_A": 0.08, "segregation_energy_eV": -1.05}}, {"form": "interstitial, 0.4 Å from the plane", "such_places_per_nm2": 9.75, "r²SCAN": {"nearest_site_of_the_clean_cell_A": 1.86, "guest_to_neighbours_A": {"W": [1.78], "Si": [2.35, 2.47, 2.66, 2.68, 2.69, 2.76]}, "guest_Voronoi_volume_A3": 11.6, "largest_move_of_the_host_A": 0.07, "segregation_energy_eV": -1.03}}, {"form": "interstitial, 2.6 Å from the plane", "such_places_per_nm2": 19.51, "r²SCAN": {"nearest_site_of_the_clean_cell_A": 1.57, "guest_to_neighbours_A": {"Si": [1.79, 2.01], "W": [1.82, 1.88]}, "guest_Voronoi_volume_A3": 7.9, "largest_move_of_the_host_A": 0.22, "segregation_energy_eV": -0.26}}, {"form": "interstitial, 2.5 Å from the plane", "such_places_per_nm2": 9.75, "r²SCAN": {"nearest_site_of_the_clean_cell_A": 1.46, "guest_to_neighbours_A": {"Si": [1.69, 1.69], "W": [1.73]}, "guest_Voronoi_volume_A3": 8.7, "largest_move_of_the_host_A": 0.24, "guest_Bader_charge_e": -0.72, "segregation_energy_eV": -0.18}}, {"form": "interstitial, on the plane", "such_places_per_nm2": 9.75, "r²SCAN": {"nearest_site_of_the_clean_cell_A": 1.58, "guest_to_neighbours_A": {"W": [1.76], "Si": [1.77, 1.77, 2.14, 2.15]}, "guest_Voronoi_volume_A3": 9.3, "largest_move_of_the_host_A": 0.22, "guest_Bader_charge_e": -0.67, "segregation_energy_eV": -0.1}}, {"form": "interstitial, 1.5 Å from the plane", "such_places_per_nm2": 9.75, "r²SCAN": {"nearest_site_of_the_clean_cell_A": 1.48, "guest_to_neighbours_A": {"Si": [1.65, 1.73], "W": [1.76]}, "guest_Voronoi_volume_A3": 8.8, "largest_move_of_the_host_A": 0.21, "guest_Bader_charge_e": -0.77, "segregation_energy_eV": 0.01}}], "lowest_form": {"segregation_energy_eV": {"r²SCAN": -1.05, "PBEsol": -1.07, "RPBE": -1.02}, "agreement": "The methods agree on the sign. In r²SCAN, PBEsol and RPBE the boundary binds the guest. They span 0.05 eV, or 5% of the largest."}, "cohesion": {"method": "The cell is parted at the weakest cut that was found for the clean boundary (others may be as weak) by 13 Å of vacuum, with a dipole correction, and relaxed. The change in the work of separation is the guest's energy on the faces less that in its lowest form at the boundary (Rice and Wang's measure), so a positive one strengthens it and a negative one embrittles it. This is ideal brittle parting, with no plasticity, and it matters only as far as the guest gathers there. r²SCAN relaxed 4 of the potential's forms on the faces.", "lab_check": "Too few measurements could be compared to pass or fail our changes to cohesion in conducting compounds. r²SCAN had the right sign for 0 of 2 guests that mechanical tests find to strengthen NiAl's boundaries, or for 2 of 2 with the guest left where the cut finds it. No other compound was checked.", "with_the_guest_in_its_lowest_form_on_or_just_under_either_face": {"form": "added, 0.7 Å beyond the outermost plane of a face that ends in Si", "r²SCAN": {"guest_to_neighbours_A": {"W": [1.73]}, "largest_move_of_the_host_A": 0.03, "guest_Bader_charge_e": -0.32, "change_in_work_function_eV": 0.15, "segregation_energy_eV": -1.87}, "change_in_work_of_separation_eV_per_guest": {"r²SCAN": -0.83, "PBEsol": -0.67, "RPBE": -0.79}, "at_this_coverage": {"r²SCAN": {"J_m2": -0.16, "percent_of_the_clean_work": -4.7}}, "agreement": "The methods agree on the sign. In r²SCAN, PBEsol and RPBE it lowers the work of separation of the boundary. They span 0.16 eV, or 19% of the largest."}, "with_the_guest_left_where_that_cut_finds_it": "the same form"}, "structure": {"about": "The lowest form at the boundary, relaxed in r²SCAN, in Å, from the guest outwards. The boundary is normal to z.", "cell": [[9.084, 0.0, 0.0], [4.542, 9.029, 0.0], [0.0, 0.0, 28.266]], "atoms": "H 0.00 0.00 0.00; W -0.55 -0.06 -1.79; W 1.67 1.10 0.35; Si 1.77 -1.14 -1.02; Si -0.60 2.19 -0.75; Si -0.57 -2.40 -0.75; W -0.56 -0.05 2.57; Si -0.58 2.16 1.49; Si 1.74 -1.11 1.73; Si -0.57 -2.38 1.49; W -2.85 1.12 0.36; Si 1.72 1.08 -2.39; Si -2.84 -1.10 -0.97; Si -2.83 -1.10 1.71; Si 1.71 1.08 3.13; W 1.70 -3.38 0.36; Si -2.83 1.08 -2.40; Si -0.55 2.19 -3.19; Si 1.71 3.41 -0.98; Si -0.55 -2.32 -3.19; Si 1.71 3.41 1.71; W 1.71 -1.19 -3.73; Si -2.83 1.08 3.13; W 4.00 -0.06 -1.85; W -2.83 -3.40 0.36; Si -0.55 -0.08 -4.42; Si -0.56 2.19 3.93; Si 1.71 -3.44 -2.41; Si 3.97 2.14 -0.75; Si -0.56 -2.32 3.93; W 3.99 -0.06 2.58; Si 3.99 2.15 1.49; W -2.81 -1.18 -3.72; W -0.56 4.46 -1.86; W 1.71 -1.19 4.46; Si 1.71 -3.44 3.14; Si -2.83 -3.44 -2.40; Si -0.56 -0.07 5.13; W -0.56 4.46 2.58; W 1.72 3.32 -3.73; W -2.83 -1.19 4.46; Si -2.83 -3.44 3.13; Si 1.72 1.07 -5.06; Si 3.99 2.19 -3.19; Si -5.08 -2.38 -0.75; W -2.82 3.32 -3.73; Si -5.10 -2.37 1.49; W 1.71 3.32 4.46; Si -2.82 1.07 -5.06; Si 3.99 -0.07 -4.40; Si 3.99 2.19 3.93; Si 1.72 1.07 5.79; W -0.55 2.18 -5.73; W -0.55 -2.33 -5.74; W -2.83 3.32 4.46; W 3.98 4.45 -1.85; Si -0.55 4.44 -4.40; Si 1.72 -3.45 -5.06; Si -5.09 -2.33 -3.20; Si 3.99 -0.07 5.13; W 3.98 4.46 2.58; Si -2.83 1.07 5.79; Si 1.72 -1.21 -6.36; Si -2.82 -3.44 -5.06; Si -0.56 4.45 5.13; Si -5.10 -2.32 3.93; W -0.55 2.18 6.47; W -0.56 -2.33 6.47; Si 1.72 -3.44 5.79; Si -2.82 -1.21 -6.36; Si -0.55 -0.07 -7.05; Si 6.24 3.42 -0.98; Si -2.83 -3.44 5.79; W 3.99 2.18 -5.74; Si 6.25 3.42 1.71; Si 1.72 3.30 -6.36; Si 1.72 -1.21 7.09; Si 3.99 4.44 -4.40; Si -2.82 3.30 -6.36; Si -2.83 -1.21 7.09; Si -0.56 -0.07 7.78; Si 3.99 4.45 5.13; W 3.99 2.18 6.47; W 1.72 1.05 -7.66; Si 1.72 3.30 7.09; W -5.09 -2.33 -5.74; Si 3.99 -0.07 -7.05; W -2.82 1.05 -7.66; Si -2.83 3.30 7.09; Si -0.55 4.44 -7.05; W -5.10 -2.33 6.47; W 1.72 -3.47 -7.66; W 1.72 1.05 8.39; Si -0.55 2.16 -8.35; Si -0.55 -2.35 -8.35; Si 3.99 -0.07 7.78; W -2.82 -3.47 -7.66; W -2.83 1.05 8.39; Si -0.55 4.44 7.78; Si 3.99 4.44 -7.05; W 1.72 -3.47 8.39; Si 1.72 -1.21 -9.01; Si -0.55 2.16 9.08; Si -0.55 -2.35 9.08; Si 3.99 2.16 -8.35; W -2.83 -3.47 8.39; Si -2.82 -1.21 -9.01; W -0.55 -0.09 -9.67; Si 1.72 3.30 -9.01; Si 3.99 4.44 7.78; Si 1.72 -1.21 9.74; Si -2.82 3.30 -9.01; Si -5.09 -2.35 -8.35; Si 3.99 2.16 9.08; Si -2.83 -1.21 9.74; Si 1.72 1.04 -10.21; W -0.55 -0.09 10.40; Si 1.72 3.30 9.74; W 3.99 -0.09 -9.67; Si -2.82 1.04 -10.21; W -0.55 4.42 -9.67; Si -2.83 3.30 9.74; Si -5.10 -2.35 9.08; Si 1.72 -3.47 -10.21; Si 1.72 1.04 10.94; W 3.99 -0.09 10.40; Si -2.82 -3.47 -10.21; Si -0.55 2.15 -11.01; Si -0.55 -2.36 -11.01; W -0.55 4.42 10.40; Si -2.82 1.04 10.94; W 3.99 4.42 -9.67; Si 1.72 -3.47 10.94; W 1.72 -1.22 -11.55; Si -2.82 -3.47 10.94; Si 3.99 2.15 -11.01; Si -0.55 2.16 11.74; W -2.82 -1.22 -11.55; W 3.99 4.42 10.40; Si -0.55 -2.36 11.74; W 1.72 3.29 -11.55; W -2.82 3.29 -11.55; Si -5.09 -2.36 -11.01; Si -0.55 -0.18 -12.43; W 1.72 -1.22 12.29; Si 3.99 2.15 11.74; W -2.82 -1.22 12.29; Si 1.72 1.09 -12.65; W 1.72 3.29 12.29; Si -2.82 1.09 -12.65; Si -5.10 -2.36 11.74; W -2.82 3.29 12.29; Si 3.99 -0.18 -12.43; Si -0.55 -0.18 13.16; Si -0.55 4.33 -12.43; Si 1.72 -3.42 -12.65; Si -2.82 -3.42 -12.65; Si 1.72 1.09 13.38; Si -2.82 1.09 13.38; Si 3.99 -0.18 13.16; Si 3.99 4.33 -12.43; Si -0.55 4.33 13.16; Si 1.72 -3.42 13.38; W -0.55 2.11 -13.77; W -0.55 -2.40 -13.77; Si -2.82 -3.42 13.38; Si 3.99 4.33 13.16; W 3.99 2.11 -13.77; W -5.09 -2.40 -13.77"}, "run_times": ["relaxations with the learned potential PET-MAD, which propose the guest's sites, 3 runs (81 to 168 atoms): 132 to 401 s each on 16 vCPUs (AMD EPYC).", "r²SCAN relaxation, 14 runs (81 to 169 atoms): 79 to 1,031 s each on 8 vCPUs (AMD EPYC, Intel Xeon).", "r²SCAN single point, with a search for lower electronic states, in the DFT code, 4 runs (81 to 82 atoms): 246 to 464 s each on 8 vCPUs (AMD EPYC).", "PBEsol stresses of the perfect crystal, for its lattice, in the DFT code (3 atoms): 22 s on 16 vCPUs (AMD EPYC).", "PBEsol single point, with a search for lower electronic states, in the DFT code, 4 runs (81 to 82 atoms): 121 to 263 s each on 8 vCPUs (AMD EPYC, Intel Xeon).", "RPBE stresses of the perfect crystal, for its lattice, in the DFT code (3 atoms): 25 s on 16 vCPUs (AMD EPYC).", "RPBE single point, with a search for lower electronic states, in the DFT code, 4 runs (81 to 82 atoms): 132 to 252 s each on 8 vCPUs (AMD EPYC).", "r²SCAN single point, with a search for lower electronic states, in the DFT code, 7 runs (168 to 169 atoms): 863 to 1,141 s each on 16 vCPUs (AMD EPYC, Intel Xeon).", "PBEsol single point, with a search for lower electronic states, in the DFT code (169 atoms): 531 s on 16 vCPUs (AMD EPYC).", "PBEsol single point, with a search for lower electronic states, in the DFT code, 3 runs (168 to 169 atoms): 24 to 36 s each on one H200.", "RPBE single point, with a search for lower electronic states, in the DFT code (169 atoms): 507 s on 16 vCPUs (AMD EPYC).", "RPBE single point, with a search for lower electronic states, in the DFT code, 3 runs (168 to 169 atoms): 28 to 43 s each on one H200.", "r²SCAN relaxation, 6 runs (168 to 169 atoms): 15 to 23 s each on one H200.", "r²SCAN single point, with a search for lower electronic states, in the DFT code, 2 runs (168 to 169 atoms): 64 to 78 s each on one H200.", "r²SCAN relaxation (433 atoms): 22 s on one H100.", "r²SCAN single point, with a search for lower electronic states, in the DFT code, 2 runs (432 to 433 atoms): 53 to 78 s each on one H100.", "PBEsol single point, with a search for lower electronic states, in the DFT code, 2 runs (432 to 433 atoms): 24 to 39 s each on one H100.", "RPBE single point, with a search for lower electronic states, in the DFT code, 2 runs (432 to 433 atoms): 36 to 43 s each on one H100."]}